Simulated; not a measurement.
{"material": "amorphous Al₃₀Si₃₀Mg₂₆P₁₄ oxide", "nominal_atomic_percent": {"Al": 11.28, "Mg": 9.77, "O": 62.41, "P": 5.26, "Si": 11.28}, "how_its_cells_were_made": "The learned potential PET-MAD-S 1.6 cooled 6 melts of about 97 atoms (starting temperature 3700 to 4400 K) at 81 to 97 K/ps, with its pressure corrected to DFT's, to 45% of their starting temperature, and then to 300 K in a few ps. VASP, in r²SCAN+rVV10 without spin, then relaxed each glass's atoms and volume at 0 K. Springs kept the hot anions from pairing. So fast a quench leaves more disorder than a real glass has, and the composition may really crystallise or unmix.", "cell": "Number 1 of 6. One cell's values scatter about the glass's.", "atoms_in_the_cell": {"Al": 11, "Mg": 10, "O": 61, "P": 5, "Si": 11}, "structure": {"method": "A learned potential's quench, last relaxed in r²SCAN+rVV10 by our DFT code.", "cubic_cell_side_angstrom": 10.696, "positions_angstrom": {"Al": [[10.33, 4.17, 0.42], [5.68, 5.85, 4.18], [7.28, 7.37, 8.21], [9.87, 1.21, 9.63], [10.0, 2.4, 4.67], [6.54, 1.85, 9.02], [2.44, 3.49, 1.68], [8.37, 2.78, 1.58], [8.07, 6.75, 3.94], [5.74, 8.91, 10.46], [8.66, 0.41, 3.36]], "Mg": [[2.8, 6.22, 4.11], [7.66, 5.98, 0.65], [8.17, 9.96, 8.16], [3.34, 10.05, 6.3], [1.35, 1.34, 7.64], [4.14, 0.75, 1.81], [1.33, 6.59, 0.75], [7.14, 3.29, 4.21], [3.11, 7.5, 9.4], [5.23, 8.76, 4.79]], "O": [[6.64, 3.0, 2.17], [5.85, 10.5, 0.68], [1.15, 4.56, 1.24], [2.81, 0.02, 8.08], [5.77, 5.13, 0.85], [3.3, 0.67, 10.62], [6.35, 2.84, 10.4], [7.35, 2.83, 7.91], [5.21, 0.79, 8.78], [8.79, 4.49, 1.22], [6.04, 6.46, 7.41], [8.14, 0.9, 1.64], [7.23, 0.17, 6.76], [0.87, 3.07, 4.67], [8.0, 9.21, 0.66], [0.99, 1.5, 9.64], [7.33, 5.19, 4.0], [1.36, 8.07, 9.85], [6.51, 7.49, 4.31], [4.08, 3.13, 1.07], [5.06, 10.59, 5.45], [1.6, 0.3, 5.91], [1.15, 9.69, 3.66], [1.42, 3.24, 7.13], [4.18, 9.13, 9.68], [10.35, 6.74, 7.55], [0.97, 10.26, 0.67], [5.16, 4.05, 4.21], [9.4, 6.93, 5.01], [1.79, 1.87, 1.57], [8.38, 7.1, 2.2], [9.74, 1.66, 7.92], [3.32, 9.7, 2.32], [10.65, 8.99, 6.01], [1.79, 5.24, 5.51], [6.8, 8.77, 9.09], [10.64, 5.52, 9.99], [3.57, 6.42, 7.89], [9.47, 4.3, 8.05], [3.36, 6.43, 0.39], [8.38, 8.24, 7.12], [4.58, 8.38, 6.7], [2.92, 4.11, 3.27], [9.67, 2.47, 0.21], [10.28, 8.12, 0.81], [8.27, 6.35, 9.27], [5.78, 7.52, 0.77], [6.28, 2.08, 5.42], [3.18, 8.55, 4.54], [4.08, 1.85, 3.47], [7.17, 0.07, 4.23], [3.22, 3.11, 5.49], [9.24, 9.5, 2.95], [7.86, 0.69, 9.74], [8.92, 3.08, 5.8], [4.51, 6.31, 2.85], [10.01, 10.02, 9.44], [8.93, 2.36, 3.29], [10.01, 0.59, 4.66], [1.94, 7.52, 2.67], [4.45, 6.19, 5.51]], "P": [[3.91, 3.2, 4.08], [6.45, 0.6, 5.53], [2.42, 8.88, 3.22], [1.74, 3.76, 5.76], [4.62, 6.86, 6.92]], "Si": [[0.31, 9.13, 10.4], [8.84, 2.96, 7.4], [7.44, 0.03, 0.51], [1.71, 0.95, 0.28], [9.0, 8.51, 1.75], [4.72, 6.38, 1.24], [0.49, 10.21, 5.08], [9.72, 7.69, 6.37], [5.65, 3.48, 0.97], [3.91, 10.69, 9.23], [9.72, 5.75, 8.68]]}}, "density": {"method": "The volume that VASP's r²SCAN+rVV10 gave after the learned potential's quench.", "known_error": "It was 4% from the measured density (root mean square) in 45 oxide glasses and dense films.", "g_per_cm3": 2.69}, "thermal_conductivity": {"method": "Calculated by the harmonic theory of Allen and Feldman, in r²SCAN+rVV10 without spin, by our plane-wave PAW DFT code. That relaxed the cell's atoms again at its volume, to 0.003 eV/Å, and found its force constants by perturbation theory, at 500 eV and Γ. They were interpolated to 4×4×4 wavevectors, with the long-ranged forces of the Born charges. A mode's diffusivity sums its couplings to the others by the heat flux, and we gave that sum's delta function a Gaussian's standard deviation of 1.5 meV, which is four spacings of the lower half of the modes. The modes have Bose–Einstein statistics, and the structure is frozen at every temperature. Anharmonicity, the long free paths of sound waves, any electrons' heat and a film's interfaces are left out.", "known_error": "It usually reads low, and it failed its check on films. For about 55 bulk oxide glasses at room temperature, it gave a median 0.8 of the measured value, and 0.65 to 1.1 for eight in ten. About a quarter of those were measured as diffusivities, which we multiplied by our own heat capacities. For 19 oxide and nitride films the median was 0.8 too, but that range was 0.5 to 1.6, and it predicted the changes between one laboratory's films no better than assuming none. In–Zn and In–Ga–Zn oxides read 0.45 to 0.75, and no oxide of Hf or Zr could be checked. Other temperatures are nearly unchecked, and the cold values can be much lower still, as Si₃N₄'s was at 100 K.", "at_300_k_w_per_m_k": 0.987, "along_x_y_and_z_at_300_k_w_per_m_k": [0.995, 1.03, 0.934], "by_temperature_w_per_m_k": {"100 K": 0.461, "150 K": 0.666, "200 K": 0.81, "250 K": 0.912, "300 K": 0.987, "400 K": 1.08, "500 K": 1.14, "600 K": 1.18}}, "dielectric_response": {"method": "Perturbation theory in r²SCAN+rVV10 by our DFT code, on a shifted 2×2×2 mesh, with the ions' part from the harmonic modes at Γ. One soft mode can dominate that part in a cell.", "known_error": "These weren't themselves checked against measurements. In 356 oxide cells both constants were a median 2% above those of a method in VASP, whose static constant erred by about 25% against measured oxides. That one was 1.6 to 1.8 times too high for five of nine films with much La or Zr, and only 0.4 to 0.6 of the four highest measured constants, those of Nb₂O₅, SrTa₂O₆, LaLuO₃ and a bismuth borate.", "electronic_dielectric_constant": 2.45, "static_dielectric_constant": 6.6, "mean_born_charges_e": {"Al": 2.67, "Mg": 2.11, "O": -1.66, "P": 3.35, "Si": 3.1}}, "run_times": ["r²SCAN+rVV10 relaxation, perturbation theory with a field and Allen–Feldman sums in our DFT code (98 atoms): 456 s on 16 vCPUs (AMD EPYC)."]}